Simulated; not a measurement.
{"formula": "Fe3GeN", "space_group": "P-4m2", "property": "relaxed structure and formation energy", "method": {"name": "r²SCAN", "program": "dft", "known_error": "On magnetic metals in our tests, it missed measured formation enthalpies by 0.08 eV per atom and volumes by 2% on average. Its competing phases and elements may have used any of our builds. Put on one zero, their energies agreed within 0.13 meV per atom in nine of ten, but about one magnetic run in fifty ended in another state."}, "notes": ["A learned potential took the relaxation's first steps, and DFT finished it. No distortion of lower symmetry was looked for, except any that an order of spins or orbitals brings, so the crystal may be unstable against one.", "The hull is built from a list of measured and predicted phases of these elements, in the same method. Most of those were relaxed by a learned potential and then loosely by DFT, which in a few left the potential's cell as it was.", "In our tests the cohesive energies of 22 transition metals missed by 0.4 eV per atom on average, and a compound carries its elements' errors in proportion.", "The states at the Fermi level are averaged over about 0.1 eV.", "A label such as Fe1 counts that element's sites, in the structure's order.", "Our list of phases has no other structure of this formula, so none was compared.", "r²SCAN can give a metal moments that are too large, or that the real one lacks, and can choose the wrong order."], "caution": "Some of these results are doubtful; see the notes after them.", "values": {"formation_energy_eV_per_atom": 0.009, "energy_above_hull_meV_per_atom": 115, "cohesive_energy_eV_per_atom": 4.52, "band_gap_eV": 0.0, "states_at_fermi_level_per_eV_per_atom": 0.46, "unenhanced_sommerfeld_coefficient_mJ_per_K2_per_mol_of_atoms": 1.08, "density_g_per_cm3": 7.35, "volume_Å3_per_atom": 11.49, "magnetic_order": "antiferromagnetic", "kind_of_order_is_decided_in_this_method": false, "net_moment_μB_per_formula_unit": 0.0, "dimensions_of_bonding": 3, "is_polar": false, "nearest_neighbours_Å": {"Fe–N": 1.94, "Fe–Ge": 2.5}, "neighbours": {"Fe1": "2 N at 1.98 Å (180° apart), 4 Fe at 2.50 Å and 4 Ge at 2.70 Å", "Fe2": "2 N at 1.94 Å (159° apart), 8 Fe (2 at 2.50, 4 at 2.79 and 2 at 3.01 Å) and 4 Ge (2 at 2.50 and 2 at 3.01 Å)", "Ge": "12 Fe (4 at 2.50, 4 at 2.70 and 4 at 3.01 Å)", "N": "6 Fe (4 at 1.94 and 2 at 1.98 Å) [NFe₆ octahedron, angles 79 to 101°]"}, "shortest_distances_of_other_pairs_Å": {"Ge–Ge": 3.81}, "lowest_mixture_of_other_formulas": [{"formula": "Fe3Ge", "space_group": "Pm-3m", "share_of_atoms": 0.615, "formation_energy_eV_per_atom": -0.075, "structure_is_from": "the Materials Project"}, {"formula": "FeN", "space_group": "F-43m", "share_of_atoms": 0.277, "formation_energy_eV_per_atom": -0.15, "structure_is_from": "the Materials Project"}, {"formula": "Ge3N4", "space_group": "P6_3/m", "share_of_atoms": 0.108, "formation_energy_eV_per_atom": -0.164, "structure_is_from": "the Materials Project"}], "energy_above_that_mixture_meV_per_atom": 115}, "structure": {"cell": {"a": 3.812, "c": 3.954}, "sites": [["Fe", "1a", 0, 0, 0], ["Fe", "2g", 0, 0.5, 0.4106], ["Ge", "1b", 0.5, 0.5, 0], ["N", "1d", 0, 0, 0.5]], "relaxed_in": "r²SCAN", "before_relaxation": {"source": "a calculated one from the Alexandria database", "space_group": "Pm-3m", "cell": {"a": 3.732}, "sites": [["Fe", "3c", 0, 0.5, 0.5], ["Ge", "1a", 0, 0, 0], ["N", "1b", 0.5, 0.5, 0.5]]}}, "notes_on_the_results": {"notes": ["The crystal's relaxation began in space group Pm-3m with 5 atoms in the primitive cell, and didn't keep that symmetry.", "The formation energy is relative to ferromagnetic bcc Fe, diamond Ge and N₂ molecules.", "The magnetic order is undecided, since the lowest states are too close to rank with confidence.", "Against the structure on which the magnetic orders were first compared, the lowest one's relaxation strains the crystal by up to 3.2% and shifts atoms by up to 0.34 Å."]}, "run_times": {"relaxation_and_ground_state": ["The learned potential PET-OMat, first guess at the structure, which DFT may not use (5 atoms): 10 s on 4 vCPUs (AMD EPYC).", "r²SCAN single point, 18 runs: from 5 s (5 atoms, 864 k-points, light settings) to 54 s (10 atoms, 432 k-points, spin-polarised, light settings) on 4 vCPUs (Intel Xeon), summing to 6.2 min.", "r²SCAN single point (20 atoms, 256 k-points, spin-polarised, light settings): 12 s on 16 vCPUs (Intel Xeon).", "r²SCAN relaxation (5 atoms, 686 k-points, spin-polarised, 8 steps): 20 s on 4 vCPUs (Intel Xeon).", "r²SCAN relaxation, 3 runs (spin-polarised): from 13 s (10 atoms, 7×7×7 k-mesh, 7 steps) to 42 s (20 atoms, 196 k-points, 6 steps) on 16 vCPUs (Intel Xeon), summing to 79 s.", "r²SCAN single point (10 atoms, 432 k-points, spin-polarised, light settings): 2.0 min on 4 vCPUs (Intel Xeon).", "r²SCAN single point with band energies (10 atoms, 810 k-points, bands at 175 k-points, spin-polarised): 26 s on 16 vCPUs (Intel Xeon).", "Together these used 66 vCPU-minutes."]}}